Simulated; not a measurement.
{"formula": "Ca2Ni5Ga4", "space_group": "Fmmm", "property": "optical response and colour of a metal", "method": {"name": "r²SCAN", "program": "dft", "known_error": "In our tests on 21 metals, its reflectance near 633 nm missed the measured one by 4 percentage points in the median, but by 19 to 28 in copper, TiN and AuAl₂, and in an earlier test by 38 in VN."}, "notes": ["The spectrum is that of independent particles, without local fields or spin–orbit coupling. The free electrons' damping isn't calculated, but taken as 0.1 eV. The transitions between bands are smeared by 0.1 eV, and their lifetimes, which would smooth peaks and dips, are left out.", "A reflectance is a flat surface's at normal incidence, and the colour is that of its mirror reflection in daylight. They and ε are means over polarisations. The film is free-standing and has that mean ε, and the sunlight is AM1.5G. The sphere is far smaller than the wavelength, and a value for a range is a mean over photon energy.", "The lowest plasmon is taken as the first energy at which ε₁ rises through zero with an ε₂ under 2, or under 5 if that zero is sharp. The strongest peak of energy loss can lie far higher. Over 8 eV ε₁ often grazes zero, so the plasmon can be many eV wide, and another zero could have counted. Its energy hasn't been tested against measurement."], "values": {"unscreened_plasma_energy_of_free_electrons_eV": 3.53, "least_unscreened_plasma_energy_over_polarisations_eV": 2.37, "polarisation_of_plasmon_and_onset": "along c", "lowest_plasmon_eV": 13.58, "interband_onset_eV": null, "reflectance_percent": {"450 nm": 42, "550 nm": 53, "633 nm": 59, "650 nm": 60}, "permittivity_at_633_nm": {"ε1": -6.3, "ε2": 13}, "interband_ε2": {"0.5 eV": 95, "0.75 eV": 57, "1 eV": 34, "1.25 eV": 19, "1.5 eV": 16, "2 eV": 13, "3 eV": 9.4, "5 eV": 5.9}, "plasmonic_quality_−ε1/ε2_at_633_nm": 0.47, "colour_CIELAB": {"L*": 78, "a*": 2, "b*": 12, "C*": 12}, "sunlight_absorbed_by_an_opaque_piece_percent": 40, "daylight_through_a_10_nm_film_percent": 39, "width_of_hyperbolic_range_eV": 0.0, "absorption_of_a_small_sphere_in_water_um2_per_um3": {"400 to 700 nm": 23, "700 to 1350 nm": 5.3}, "mean_interband_ε2_from_800_to_2500_nm": 39}, "structure": {"cell": {"a": 5.308, "b": 9.195, "c": 14.418}, "sites": [["Ca", "8i", 0, 0, 0.3688], ["Ni", "4a", 0, 0, 0], ["Ni", "8e", 0.25, 0.25, 0], ["Ni", "8f", 0.25, 0.25, 0.25], ["Ga", "16m", 0, 0.162, 0.128]], "relaxed_in": "r²SCAN", "starting_structure": "a calculated one from the Alexandria database"}, "ground_state": {"method": "r²SCAN", "program": "dft", "energy_above_hull_meV_per_atom": 46, "magnetic_order": "none"}, "notes_on_the_results": {"notes": ["The free electrons' plasma energy is 3.53 eV (2.7 along a, 2.4 along b and 4.9 along c). The plasmon is given for light polarised along c, where the crystal conducts best. With the transitions between bands, the lowest plasmon lies at 13.58 eV, where that polarisation's ε₁ rises through zero and ε₂, with the free electrons' part, is 0.91.", "Up to 8 eV, the mean ε₂ of the transitions between bands has a local peak of 10 at 3.3 eV. For light polarised along c, the ε₂ of the transitions between bands is already over 1 at 0.3 eV, the lowest energy that is looked at, so no onset is given. A clear window, in which it stays under 1 just above the plasmon, is looked for only where the plasmon lies under 5 eV.", "At 633 nm, by axis, ε is −3.0 + 18i along a, −2.2 + 12i along b and −14 + 11i along c. Depending on the polarisation, it reflects 55% along a, 49% along b and 74% along c, a contrast of 25 points.", "The absorption of a small sphere of it in water has no strong, clear peak between 0.5 and 5 eV, but rises to 85 μm² per μm³ by 5 eV. The sphere's plasmon needs ε₁ near −3.5 and a small ε₂.", "From 2.24 eV to 4.41 eV, ε₁ is negative for one polarisation and positive for another, and that is the widest of several such stretches. But to count as hyperbolic it has to be larger in size than ε₂ in both, and no such range is 0.05 eV wide. Within that stretch it comes nearest at 2.72 eV, where ε is 2.0 + 9.5i along a, 4.7 + 8.1i along b and −4.7 + 6.4i along c."]}, "run_times": {"this_property": ["r²SCAN single point with independent-particle optics (11 atoms, 324 k-points, 172 bands, k·p interpolation between the k-points): 2.7 min on 4 vCPUs (AMD EPYC)."]}}